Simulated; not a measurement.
{"formula": "MnPd6Cu", "space_group": "Fm-3m", "property": "relaxed structure and formation energy", "method": {"name": "r²SCAN", "program": "dft", "known_error": "On magnetic metals in our tests, it missed measured formation enthalpies by 0.08 eV per atom and volumes by 2% on average. Its competing phases and elements may have used any of our builds. Put on one zero, their energies agreed within 0.13 meV per atom in nine of ten, but about one magnetic run in fifty ended in another state."}, "notes": ["A learned potential took the relaxation's first steps, and DFT finished it. No distortion of lower symmetry was looked for, except any that an order of spins or orbitals brings, so the crystal may be unstable against one.", "The hull is built from a list of measured and predicted phases of these elements, in the same method. Most of those were relaxed by a learned potential and then loosely by DFT, which in a few left the potential's cell as it was.", "In our tests the cohesive energies of 22 transition metals missed by 0.4 eV per atom on average, and a compound carries its elements' errors in proportion.", "The states at the Fermi level are averaged over about 0.1 eV.", "The formation energy is relative to antiferromagnetic δ-Mn (lower in r²SCAN than its usual form), fcc Pd (ferromagnetic in r²SCAN, unlike the real metal; the moments lower that metal by about 10 meV per Pd atom) and fcc Cu.", "r²SCAN can give a metal moments that are too large, or that the real one lacks, and can choose the wrong order."], "caution": "Some of these results are doubtful; see the notes after them.", "values": {"formation_energy_eV_per_atom": -0.201, "energy_above_hull_meV_per_atom": 26, "cohesive_energy_eV_per_atom": 4.17, "band_gap_eV": 0.0, "states_at_fermi_level_per_eV_per_atom": 1.0, "unenhanced_sommerfeld_coefficient_mJ_per_K2_per_mol_of_atoms": 2.35, "density_g_per_cm3": 10.81, "volume_Å3_per_atom": 14.54, "magnetic_order": "antiferromagnetic", "kind_of_order_is_decided_in_this_method": false, "net_moment_μB_per_formula_unit": 0.0, "dimensions_of_bonding": 3, "is_polar": false, "nearest_neighbours_Å": {"Mn–Pd": 2.74, "Pd–Cu": 2.74}, "neighbours": {"Mn": "12 Pd at 2.74 Å [cuboctahedron]", "Pd": "2 Mn at 2.74 Å, 8 Pd at 2.74 Å and 2 Cu at 2.74 Å [cuboctahedron]", "Cu": "12 Pd at 2.74 Å [cuboctahedron]"}, "shortest_distances_of_other_pairs_Å": {"Mn–Cu": 3.87}, "lowest_mixture_of_other_formulas": [{"formula": "MnPd5", "space_group": "Cmmm", "share_of_atoms": 0.75, "formation_energy_eV_per_atom": -0.261, "structure_is_by_analogy": true}, {"formula": "PdCu", "space_group": "Pm-3m", "share_of_atoms": 0.25, "formation_energy_eV_per_atom": -0.124, "structure_is_from": "the Materials Project"}], "energy_above_that_mixture_meV_per_atom": 26}, "structure": {"cell": {"a": 7.748}, "sites": [["Mn", "4a", 0, 0, 0], ["Pd", "24d", 0, 0.25, 0.25], ["Cu", "4b", 0.5, 0.5, 0.5]], "relaxed_in": "r²SCAN", "before_relaxation": {"source": "a calculated one, made by putting other elements into a structure from the Materials Project or the Crystallography Open Database and relaxing it with the learned potential PET-OMat", "space_group": "Fm-3m", "cell": {"a": 7.8}, "sites": [["Mn", "4a", 0, 0, 0], ["Pd", "24d", 0, 0.25, 0.25], ["Cu", "4b", 0.5, 0.5, 0.5]]}}, "notes_on_the_results": {"notes": ["Another structure of this formula, one from Alexandria in space group P4/mmm, lies 11 meV per atom below the crystal. That structure has a formation energy of −0.212 eV per atom and 14.5 Å³ per atom, and is listed with 8 atoms in its primitive cell. On its own mesh of k-points, that structure's gap is zero in r²SCAN.", "The magnetic order is undecided, since the lowest states are too close to rank with confidence."]}, "run_times": {"relaxation_and_ground_state": ["The learned potential PET-OMat, first guess at the structure, which DFT may not use (8 atoms): 9 s on 4 vCPUs (Intel Xeon).", "r²SCAN single point, 5 runs (8 atoms, spin-polarised): from 8 s (5×5×5 k-mesh) to 13 s (9×9×9 k-mesh) on 4 vCPUs (AMD EPYC), summing to 49 s.", "r²SCAN single point, 3 runs (16 atoms, spin-polarised): from 11 s (216 k-points, light settings) to 28 s (512 k-points) on 16 vCPUs (AMD EPYC), summing to 57 s.", "r²SCAN relaxation (8 atoms, 7×7×7 k-mesh, spin-polarised, 5 steps): 16 s on 4 vCPUs (AMD EPYC).", "r²SCAN single point (8 atoms, 1,024 k-points, spin-polarised): 17 s on 4 vCPUs (AMD EPYC).", "r²SCAN single point with band energies (16 atoms, 512 k-points, bands at 98 k-points, spin-polarised): 30 s on 16 vCPUs (AMD EPYC).", "Together these used 29 vCPU-minutes."]}}